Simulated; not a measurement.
{"film": "amorphous In–Ga–Zn oxide (In:Ga:Zn = 1:3:6)", "defect": "one added H", "method": "Plane-wave PAW DFT in VASP 6.6.1, with the potentials In_d, Ga_d_GW, Zn, O and H, at 450 eV, in a periodic amorphous cell of about 72 metal atoms, made self-consistent at the one k-point (¼, ¼, ¼). Each run begins with a rough one in PBEsol, which in a charged cell gives a BRMIX warning, as it starts from neutral atoms. Every run is a single point at a structure that r²SCAN relaxed in our DFT code, in a cell that a learned potential had quenched. A defect's structure is a minimum from a search about one site. It needn't be the lowest there, nor its charge the stable one. The cell has one defect for about 100 O, and a uniform background cancels any charge. Its O are matched to the perfect film's by the least movement, which also names any vacant site, and a distance from the defect is from the nearest of that site and its H. r²SCAN and LAK are meta-GGAs, and HSE06 is a screened hybrid. A shift is a core electron's binding energy, as XPS sees it, less its element's mean in the perfect cell. An initial-state shift has no hole, and is that of the depth of r²SCAN's 1s level, for the metals too. A shift with the hole comes from the cost in total energy of taking an electron from one atom's O 1s, In 3d, Ga 2p or Zn 2p shell and out of the cell, while the valence electrons relax, without spin, and the atoms and the other core electrons are held. That cost less the 1s level's depth is set against its mean over eight O, or two atoms of that metal, drawn at random from the perfect cell, and the difference is added to the initial-state shift. A defect's cell is aligned with the perfect one on the levels of the half of the atoms that lie furthest from the defect. The atoms described are any hydroxyl's O, the nearest metal to any H on metal and, where electrons are trapped, the nearby metal or pair of metals whose spheres gain most s electrons in r²SCAN. Beside an H, those must also match the metals that hold the electrons in our DFT code. If that leaves no O or no metal, the most changed one is added, which is that within 4 Å whose 1s level the defect moves most, up or down. In, Ga and Zn count as bonded to O within 2.65, 2.35 and 2.5 Å, and to H within 2.45, 2.2 and 2.25, and H to O within 1.3.", "film's_making": "The film is modelled by 8 cubic, periodic and stoichiometric cells of 154 atoms, with no surface and no hydrogen of their own. A learned potential cooled each from a melt, at 10 K/ps from 1,900 to 700 K, at no pressure. r²SCAN relaxed the cells to zero pressure, though a cube keeps a shear stress of about 1 GPa, and aged them: it put a vacancy (neutral, and +2) or a proton at each O, or a hydride beside each metal atom, relaxed, undid that and relaxed again, and kept any form that was over 0.04 eV lower with no O–O or metal–metal bond. A wider search can still find lower ones. A sputtered or ALD film isn't made so, and its structure may differ.", "known_errors": "An initial-state shift can have the wrong sign beside a defect: in our first 450 or so defects, r²SCAN's hole added 0.4 to 1.0 eV at a hydroxyl, and took 0.3 to 1.0 eV from a metal with trapped electrons, 0.2 ± 0.1 from a hydride's metal and 0.1 ± 0.2 from an O beside a vacancy. Beside a charged defect that was alone, with no free carriers, the shifts would be roughly 0.2 eV higher for each positive charge and lower for each negative one, which can be 100% of them, and that isn't added. The few drawn atoms leave the zero of the shifts with a hole unsure by about 0.04 eV, or 8% of a shift of 0.5 eV. In five defects' cells, a cutoff of 600 eV or four k-points moved r²SCAN's shifts by at most 0.01 eV, or 2% of their mean size. Between gases, such shifts were within about 5% of those of PySCF with all electrons, though each metal had only two or three gases. No larger cell was tried, and no second code has repeated a film.", "lab_check": "Against hydroxyls' measured O 1s shifts in eight crystalline hydroxides and oxyhydroxides, r²SCAN's were 14% (0.16 eV) off on average, mostly too small, which passes our bar of 25%. LAK's and HSE06's were 12% off. In amorphous InGaZnO₄, ZnGa₂O₄ and ZnAl₂O₄, seven separations of O 1s from a metal's line, less the same in that metal's own oxide, were 92% (0.23 eV) off in r²SCAN, which misses that bar, though the sources themselves scatter by 0.1 to 0.3 eV. The shifts of metal–metal bonds in GaSe and InSe had the right sign and were 33% too small, but are too few for a test. No shift at a vacancy or a hydride was checked.", "series": "XPS shifts: added H atoms in amorphous In–Ga–Zn oxide (In:Ga:Zn = 1:3:6)", "cell": {"name": "cell 2, site 146", "atoms_with_no_defect": "In7 Ga21 Zn42 O84", "side_Å": 12.38, "film's_density_g/cm³": 5.44}, "charge": "+1", "hydrogen_is": "a hydroxyl", "atoms_within_4_Å_of_the_defect_or_described_below,_by_their_numbers_in_this_cell,_xyz_in_Å": "H 154: 0.00 0.00 0.00; O 144: -0.57 0.17 0.77; O 99: 0.54 -1.05 -1.82; Ga 24: 0.17 -0.74 2.25; Zn 49: -0.94 2.12 0.52; O 139: 0.43 2.29 -0.85; Ga 8: -1.32 -1.13 -1.97; O 116: -1.98 0.59 -1.75; O 98: 1.31 -1.90 1.45; In 1: 1.67 -2.30 -0.53; O 92: 2.60 0.99 0.91; O 146: -1.96 -2.17 -0.66; Ga 23: 2.21 2.21 -0.34; Zn 57: -3.15 0.11 0.12; O 129: 0.68 0.66 3.35; In 6: -0.80 2.26 -2.54; Zn 41: 1.28 2.26 2.35; O 130: -2.86 1.95 0.62; O 93: -1.24 -1.79 2.82; Zn 48: -2.30 -2.49 1.26; Ga 22: 1.30 -0.52 -3.47; O 117: -0.86 3.03 2.33; O 83: 3.63 -1.56 -0.12", "atoms": [{"line": "O 1s of atom 144", "is": "a hydroxyl's O", "neighbours_(and_how_many_O_each_metal_has)": "Ga at 1.89 Å (4 O), Zn at 2.00 Å (4 O); H at 0.969 Å", "from_the_defect_Å": 0.97, "in_the_perfect_film": "Ga at 1.80 Å (4 O), Zn at 1.90 Å (4 O), Zn at 2.13 Å (5 O)", "moved_from_there_Å": 0.37, "initial-state_shift_in_r²SCAN_eV": 0.85, "of_which_the_change_from_the_perfect_film_eV": 1.72, "shift_with_the_hole_eV": {"r²SCAN": 1.63, "LAK": 1.78, "HSE06": 1.65}}, {"line": "Ga 2p of atom 24", "is": "the most changed metal within 4 Å", "neighbours": "O at 1.82, 1.84, 1.85 and 1.89 Å; nearest metal Zn at 2.85 Å", "from_the_defect_Å": 2.38, "in_the_perfect_film": "O at 1.80, 1.84, 1.87 and 1.89 Å; nearest metal Zn at 2.95 Å", "moved_from_there_Å": 0.25, "initial-state_shift_in_r²SCAN_eV": 0.05, "of_which_the_change_from_the_perfect_film_eV": 0.51, "shift_with_the_hole_eV": {"r²SCAN": 0.07, "LAK": 0.08, "HSE06": 0.04}}], "other_atoms_within_4_Å": {"columns": "the atom (and its neighbours), its distance from the defect in Å, its initial-state shift in r²SCAN, and the change in that from the perfect film, in eV", "rows": ["O 99 (InGa2) 2.17 0.78 0.23", "Zn 49 (4 O) 2.38 0.43 0.34", "O 139 (InGaZn2) 2.48 0.40 0.03", "Ga 8 (4 O) 2.62 0.09 0.14", "O 116 (InGa2Zn) 2.71 0.51 0.21", "O 98 (InGaZn) 2.73 -0.26 0.08", "In 1 (5 O) 2.89 0.32 0.10", "O 92 (Ga2Zn) 2.92 0.03 0.05", "O 146 (GaZn2) 3.00 -0.08 0.14", "Ga 23 (4 O) 3.14 0.07 0.04", "Zn 57 (4 O, was 5 O) 3.16 0.03 0.47", "O 129 (GaZn3) 3.48 0.58 0.13", "In 6 (6 O) 3.49 0.06 0.08", "Zn 41 (5 O) 3.50 0.56 0.04", "O 130 (InZn3) 3.52 -0.06 0.32", "O 93 (GaZn3) 3.56 0.06 0.23", "Zn 48 (4 O) 3.62 -0.01 0.08", "Ga 22 (4 O) 3.75 0.45 0.08", "O 117 (GaZn3) 3.92 0.62 0.11", "O 83 (InGa2) 3.95 -0.01 0.00"]}, "initial-state_shifts_in_r²SCAN_of_the_cell's_83_O_other_than_a_hydroxyl's": {"mean_change_from_the_perfect_film_of_the_11_within_4_Å_eV": 0.14, "greatest_eV": {"here": 0.81, "at_the_same_sites_in_the_perfect_film": 0.78}, "number_over_+0.8_eV": {"here": 1, "at_the_same_sites_in_the_perfect_film": 0}}, "rough_addition_to_the_shifts_beside_the_defect_if_it_were_alone,_with_no_background_or_free_carriers,_as_a_point_charge_in_the_film's_calculated_static_permittivity_eV": 0.23, "mean_seconds_for_one_hole_on_16_vCPUs,_with_the_last_two_starting_from_r²SCAN's_orbitals": {"the start in PBEsol": 174, "r²SCAN": 227, "LAK": 322, "HSE06": 2000}, "run_times": ["r²SCAN ground state, with core levels and field gradients, in VASP, 2 runs (154 to 155 atoms): 320 to 357 s each on 16 vCPUs (AMD EPYC, Intel Xeon).", "single points with a core hole in r²SCAN, then LAK, then HSE06, in VASP, 2 runs (155 atoms): 2,584 to 2,866 s each on 16 vCPUs (AMD EPYC, Intel Xeon).", "LAK ground state, with core levels and field gradients, in VASP (155 atoms): 556 s on 16 vCPUs (Intel Xeon).", "HSE06 ground state, with core levels and field gradients, in VASP (155 atoms): 3,611 s on 16 vCPUs (AMD EPYC)."]}